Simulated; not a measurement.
{"formula": "BaSb2B2O7", "space_group": "R32", "property": "Seebeck coefficient against doping and temperature", "of": {"carriers": "holes"}, "method": {"name": "Boltzmann equation at a constant relaxation time, on r²SCAN's bands with spin–orbit coupling", "program": "The DFT code and BoltzTraP2 26.3.1", "known_error": "In our only tests with gaps over 1 eV in r²SCAN, on three oxides and TiCoSb, whose gaps reach 2.2 eV, it fell short of all 14 measured coefficients, typically by a third."}, "notes": ["BoltzTraP2 interpolated the bands from 170 k-points that symmetry leaves distinct, and misses further points near the edges by about 1 meV.", "Each mass is that of one parabolic band with as many holes and the same conductivity or Seebeck coefficient.", "The values without an axis are for grains of all orientations side by side.", "While one sign of carrier conducts, the coefficient depends on how the relaxation time changes with energy, and not on its length. The second set of values has scattering in proportion to the density of states, which in doped crystals missed measurements by more, nearly always falling short, and sometimes had the wrong sign.", "The highest power factor is sought among the dopings of 10¹⁷ to 10²¹ per cm³ that give the coefficient the carriers' own sign, and leave the Fermi level within 0.5 eV of the gap.", "Doping only moves the Fermi level in the static crystal's bands, which is crude at 10²¹ per cm³. Phonon drag and polarons are left out, and whether the crystal can be so doped or so heated isn't calculated.", "The remaining notes are on the crystal's structure and ground state.", "The gap in r²SCAN is typically 20 to 30% too narrow, by our tests."], "structure": {"cell": {"a": 5.102, "c": 22.035}, "sites": [["Ba", "3a", 0, 0, 0], ["Sb", "6c", 0, 0, 0.209], ["B", "6c", 0, 0, 0.4337], ["O", "3b", 0, 0, 0.5], ["O", "18f", 0.0282, 0.5672, 0.0749]], "relaxed_in": "r²SCAN", "starting_structure": "a calculated one, made by putting other elements into a structure from the Materials Project or the Crystallography Open Database and relaxing it with the learned potential PET-OMat"}, "values": {"net_doping_per_cm3": [1e+18, 1e+19, 1e+20, 1e+21], "seebeck_coefficient_microvolt_per_K": {"300 K": [520, 324, 145, 35], "600 K": [613, 415, 224, 68], "900 K": [666, 468, 273, 98]}, "seebeck_coefficient_with_scattering_by_density_of_states_microvolt_per_K": {"300 K": [461, 266, 95, 3], "600 K": [550, 352, 162, 13], "900 K": [603, 405, 210, 36]}, "seebeck_coefficient_by_axis_microvolt_per_K": {"a": {"300 K": [522, 325, 147, 38], "600 K": [617, 420, 228, 71], "900 K": [670, 472, 277, 101]}, "c": {"300 K": [514, 318, 137, 17], "600 K": [597, 399, 206, 50], "900 K": [648, 450, 255, 84]}}, "conductivity_over_relaxation_time_1e18_per_ohm_m_s": {"300 K": [0.022, 0.22, 2.0, 13], "600 K": [0.018, 0.18, 1.7, 11], "900 K": [0.014, 0.14, 1.3, 9.3]}, "conductivity_over_relaxation_time_by_axis_1e18_per_ohm_m_s": {"a": {"300 K": [0.026, 0.25, 2.4, 17], "600 K": [0.022, 0.22, 2.1, 14], "900 K": [0.017, 0.17, 1.6, 12]}, "c": {"300 K": [0.014, 0.14, 1.3, 5.7], "600 K": [0.011, 0.11, 0.99, 5.2], "900 K": [0.0076, 0.076, 0.71, 4.3]}}, "fermi_level_below_the_valence_band_top_eV": {"300 K": [-0.09, -0.03, 0.05, 0.22], "600 K": [-0.25, -0.12, 0.01, 0.21], "900 K": [-0.43, -0.25, -0.06, 0.17]}, "conductivity_mass_in_electron_masses": {"300 K": [1.3, 1.3, 1.4, 2.2], "600 K": [1.6, 1.6, 1.7, 2.5], "900 K": [2.0, 2.0, 2.1, 3.0]}, "seebeck_mass_in_electron_masses": {"300 K": [1.2, 1.2, 1.3, 1.2], "600 K": [1.3, 1.3, 1.3, 1.2], "900 K": [1.3, 1.3, 1.3, 1.2]}, "highest_power_factor_over_relaxation_time_1e10_W_per_m_K2_s": {"300 K": 4.3, "600 K": 9.5, "900 K": 13}, "doping_at_that_power_factor_per_cm3": {"300 K": 1e+20, "600 K": 2e+20, "900 K": 3e+20}, "seebeck_coefficient_at_that_power_factor_microvolt_per_K": {"300 K": 140, "600 K": 163, "900 K": 178}, "gap_of_these_bands_eV": 2.95}, "ground_state": {"method": "r²SCAN", "program": "dft", "energy_above_hull_meV_per_atom": 8, "magnetic_order": "none"}, "notes_on_the_results": {"notes": ["The bands have a gap of 2.95 eV, against a gap of 2.96 eV without spin–orbit coupling.", "Within 0.3 eV of their top, the valence bands have maxima at Γ (one valley)."]}, "run_times": {"this_property": ["r²SCAN+SOC single point with band energies, 3 runs (12 atoms, 64 k-points): from 8 s (bands at 35 k-points) to 15 s (bands at 97 k-points) on 16 vCPUs (AMD EPYC), summing to 36 s.", "BoltzTraP2, band interpolation and Boltzmann transport (12 atoms, 16 bands, 170 irreducible k-points): 8 s on 4 vCPUs (AMD EPYC).", "BoltzTraP2, band interpolation and search for valleys (12 atoms, 16 bands, 170 irreducible k-points): 3 s on 4 vCPUs (AMD EPYC).", "Together these used 10 vCPU-minutes."]}}